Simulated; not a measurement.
{"formula": "Tl2SrF8", "space_group": "C2/m", "property": "orbital make-up of the electronic states", "method": {"name": "r²SCAN, with Löwdin's projections of the states", "program": "our DFT code", "known_error": "In our tests on 61 crystals, our DFT code and VASP agreed within 0.05 eV on a centre and 1 point on a share nine times in ten, but another choice of orbitals often changes a share by 10 to 60% of itself, and typically moves a centre by 0.1 eV, or by 0.3 for an early metal's d and 0.7 for a metal's p."}, "notes": ["Our DFT code projects the states on free atoms' orbitals, made orthogonal by Löwdin's method, and our own script averages over energy, so counts and shares are approximate.", "A shell's centre is the mean energy of the middle 80% of its filled states, over all its element's atoms, and its marks are the means around their 10% and 90% points. Its count includes its share of the bonds, so a formally empty shell has one too.", "What a shell has below the lowest energy that is counted, as in the 2s bands of N, O and F, is left out, so its count can be short.", "Energies are from the valence-band top, and states are counted down to −12 eV, or −17 for Tl 6s. A shell may have gaps between its marks, so its centre is a mean and needn't be a level. Weight in a distant band can pull a mark far out, and the centre too.", "The shares of the highest filled and the lowest empty state are means over any states that are degenerate with them. Those within 0.3 eV can differ, since a flatter band nearby can outweigh that state.", "The rest of the states lies in shells that aren't named, such as most elements' outer s, or in no orbital, as between the atoms. Most metals' empty p shells aren't projected on, so their neighbours' counts and shares take in part of that weight.", "The empty d shell of Sr is projected on for the shares, and not for the counts.", "The d shell of Sr is wide enough to take in part of the neighbours' states, so its weight in the filled states can be too high.", "These states are calculated without spin–orbit coupling, which would split Tl 6p.", "The remaining notes are on the crystal's structure and ground state.", "The gap of a halide in r²SCAN is typically 25 to 35% too narrow, by our tests."], "values": {"filled_shells": {"Tl 6s": {"electrons_per_atom": 0.6, "centre_eV": -4.51, "lower_mark_eV": -5.2, "upper_mark_eV": -3.6}, "Tl 6p": {"electrons_per_atom": 0.5, "centre_eV": -2.48, "lower_mark_eV": -3.2, "upper_mark_eV": -1.5}, "F 2p": {"electrons_per_atom": 5.6, "centre_eV": -1.38, "lower_mark_eV": -3.5, "upper_mark_eV": -0.3}}, "shares_within_0.3_eV_of_the_valence_band_top_percent": {"F 2p": 97, "the rest": 3}, "shares_within_0.3_eV_of_the_conduction_band_bottom_percent": {"Tl 6s": 51, "F 2p": 23, "Tl 6p": 1, "the rest": 25}, "shares_of_the_highest_filled_state_percent": {"F 2p": 98, "the rest": 2}, "shares_of_the_lowest_empty_state_percent": {"Tl 6s": 52, "F 2p": 20, "the rest": 28}}, "structure": {"cell": {"a": 6.826, "b": 10.209, "c": 4.192, "beta": 101.75}, "sites": [["Tl", "4g", 0, 0.3233, 0], ["Sr", "2c", 0, 0, 0.5], ["F", "4h", 0, 0.2469, 0.5], ["F", "4i", 0.3801, 0, 0.7007], ["F", "8j", 0.188, 0.1333, 0.0714]], "relaxed_in": "r²SCAN", "starting_structure": "a calculated one, made by putting other elements into a structure from the Materials Project or the Crystallography Open Database and relaxing it with the learned potential PET-OMat"}, "ground_state": {"method": "r²SCAN", "program": "our DFT code", "energy_above_hull_meV_per_atom": 0, "magnetic_order": "none"}, "run_times": {"this_property": ["Our DFT code, r²SCAN single point with density of states, 2 runs (11 atoms, 150 k-points, 1,400-point k-mesh for the density of states): 29 to 44 s each on 16 vCPUs (Intel Xeon).", "Of these, the runs added for the analysis of the shells (methods run: r²SCAN) used 12 vCPU-minutes.", "Of these, the runs added for the analysis of the band edges (methods run: r²SCAN) used 7.7 vCPU-minutes.", "A calculation may also rest on runs that weren't added for it."]}}